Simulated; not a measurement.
{"step": "AlH(Me-amd)* → AlH* + Me-amd*", "abbreviations": {"Me-amd": "N,N'-dimethylacetamidinate, C4H9N2"}, "face": "RuAl(100)", "about": "Part of a network of reactions for the thermal atomic layer deposition of RuAl on itself. The slab was cut from the crystal at rev-vdW-DF2's lattice (a = 2.993 Å), and is 8.8 Å thick, with its lowest 57% of atoms held and Al outermost. In rev-vdW-DF2 it had the lowest surface energy of 8 endings of 5 low-index faces that aren't polar, each in its smallest cell, at chemical potentials midway between those of the film's equilibria with its two neighbouring solids. In rev-vdW-DF2's tests of this slab with Cl, CO and an adatom, a finer k-mesh than the energies' moved an energy of adsorption by up to 0.02 eV (0.9%), a wider cell (where the site was the same) by 0.02 eV (0.9%), and more held layers by 0.02 eV (1.2%), where the percentages are of those energies' mean size.", "method": "Plane-wave PAW DFT in our DFT code. rev-vdW-DF2 made the structures and vibrations, from starts that learned potentials proposed, and r²SCAN+rVV10, optB88-vdW and RPBE are single points on those structures. optB88-vdW is close kin to rev-vdW-DF2, so their agreement shows little, and RPBE has no dispersion, so it binds large fragments too weakly. A star marks what is adsorbed. Each fragment is alone in its cell on a clean face, where a film that grows is crowded and rough. Energies are electronic, with no zero-point energy unless they say so. The slab is Al48Ru36, with its lowest 48 atoms held, in a cell of 1.07 nm² by 27.5 Å, with a dipole correction. Its k-mesh is 2×2 shifted for structures and 3×3 for energies, which are extrapolated from a Gaussian smearing of 0.2 eV. Each energy had a search for lower electronic states. rev-vdW-DF2's also tested for a magnet, and the other methods have spin only where it found one. Wavenumbers are with the slab held still, so by the reduced mass the stretch of a bond to one of its atoms is too low, by up to about half where that atom is much the lighter. Reactants and products are each at their lowest found, and apart, from runs that aren't among those timed here. Atoms count as bonded within 1.22 times the sum of their covalent radii plus 0.1 Å, and hollows of different stacking aren't told apart.", "search": "The learned potential PET-MAD began 32 scans, and refined the lowest, which it also tried at 24 other places. Another learned potential climbed from 32 copies of the lowest tops. DFT tried 3 of the lowest paths, and a lower one may exist. Moves between sites and conformers are taken to be faster than the step. One calculator jumped between all these structures, which is the likely cause of any warning on its trajectory's energy.", "known_errors": ["Against 15 barriers of small molecules on Ru, Rh, Ir and NiAl, derived from measurements (three are those of functionals that match molecular beams, one of them RPBE), the mean absolute error was 0.41 eV (46% of the mean size) in rev-vdW-DF2, 0.50 (55%) in r²SCAN+rVV10, 0.35 (39%) in optB88-vdW and 0.16 (18%) in RPBE. On average rev-vdW-DF2 put the 7 from the gas 0.56 eV (77%) too low, the 5 splittings on the surface 0.29 eV (31%) too low and the 3 recombinations 0.28 eV (22%) too high. In rev-vdW-DF2, 29 differences between them of over 0.2 eV (0.87 on average) were 58% off, and 86% had the right sign. So rev-vdW-DF2 missed our pass mark (0.2 eV and 25%, with differences under 50% off and 85% right in sign). RPBE met it. Trends between faces are barely tested. No measured case had a halogen, a precursor or a large ligand, or was on Mo or a silicide.", "In all 26 whole reactions that were checked against tabulated enthalpies (of metal halides, carbonyls and RuO₄), all four methods put the way from the gaseous precursor to the film too far uphill, by a mean 1.6 to 1.9 eV a molecule (47% to 57% of the mean size). Their spread doesn't show this error, and how it's shared among the steps is unknown.", "A random 162 steps were searched again on PET-MAD alone, about three times as hard and from another seed. In rev-vdW-DF2 its top was over 0.1 eV lower (about 14% of a typical barrier) in 24, and that much higher in 11. Only 10 of the lower ones were converged saddles that lead to the products, and those were at most 0.5 eV lower.", "As a test of the program alone, VASP made r²SCAN+rVV10 single points on the same structures for 1099 steps of smaller fragments without spin. Its barriers differed from our DFT code's by a mean 0.004 eV (0.6% of their mean size), and by at most 0.03."], "outcome": "The top is a saddle that was converged on DFT's forces, with a negative curvature along its mode. DFT relaxations from its two sides gave the structures before and after it. Those could stop at 0.05 eV/Å, so either may be a shelf and no true minimum.", "top_above_the_reactants_eV": {"rev-vdW-DF2": 0.19, "r²SCAN+rVV10": 0.33, "optB88-vdW": 0.12, "RPBE": 0.15, "range": "0.21 eV, 106% of their mean size (0.21 eV without RPBE)"}, "reaction_energy_eV": {"rev-vdW-DF2": -0.05, "r²SCAN+rVV10": 0.07, "optB88-vdW": -0.09, "RPBE": -0.37, "range": "0.44 eV, 303% of their mean size (0.16 eV without RPBE)", "signs": "differ"}, "rates": {"about": "By transition-state theory, at kT/h over the highest in free energy of the top and the two sides, with no tunnelling, diffusion or count of equivalent paths. Where two fragments meet, a constant is per site, and is to be multiplied by both coverages. The adsorbate's atoms vibrate harmonically on a rigid slab, with imaginary modes and those under 50 cm⁻¹ raised to that, which understates the entropy of what is loosely bound.", "°C": [200, 300, 400], "forward": {"rev-vdW-DF2_zero_point_change_to_the_top_eV": -0.02, "rev-vdW-DF2_prefactor_over_the_top_at_300_°C_per_s": "6.6e+12", "log10_rate_constant_per_s": {"rev-vdW-DF2": [11.0, 11.3, 11.6], "r²SCAN+rVV10": [9.5, 10.1, 10.5], "optB88-vdW": [11.7, 11.9, 12.1], "RPBE": [11.4, 11.6, 11.8], "range": [2.2, 1.8, 1.6], "range_without_RPBE": [2.2, 1.8, 1.6]}}, "backward": {"rev-vdW-DF2_zero_point_change_to_the_top_eV": 0.0, "rev-vdW-DF2_prefactor_over_the_top_at_300_°C_per_s": "1.6e+12", "log10_rate_constant_per_s": {"rev-vdW-DF2": [9.7, 10.1, 10.5], "r²SCAN+rVV10": [9.5, 10.0, 10.3], "optB88-vdW": [10.0, 10.4, 10.7], "RPBE": [6.6, 7.6, 8.3], "range": [3.4, 2.8, 2.4], "range_without_RPBE": [0.5, 0.4, 0.4]}}}, "in_rev-vdW-DF2": {"apart": {"AlH(Me-amd)*": "Al to 4 Al and 1 Ru; N to 1 Al (×2); H to 1 Al", "AlH*": "Al to 4 Al; H to 1 Al", "Me-amd*": "N to 1 Al (×2)"}, "along_the_path": {"before": {"eV_against_the_top_on_the_structures_mesh": -0.18, "parting_Al1–N6_Å": 2.06, "bonded": "Al to 4 Al and 1 Ru; N to 1 Al (×2); H to 1 Al"}, "top": {"eV_against_the_top_on_the_structures_mesh": 0.0, "parting_Al1–N6_Å": 3.14, "bonded": "Al to 2 Al; N to 1 Al (×2); H to 1 Al"}, "after": {"eV_against_the_top_on_the_structures_mesh": -0.36, "parting_Al1–N6_Å": 4.66, "bonded": "Al to 4 Al and 1 Ru; N to 1 Al (×2); H to 1 Al"}}, "at_the_top": {"bonds_to_the_slab_Å": {"Al1–Al(s)": [2.6, 2.77], "N6–Al(s)": [1.98], "N12–Al(s)": [1.97], "H17–Al(s)": [1.77]}, "own_bonds_Å": {"C2–N6": 1.47, "N6–C7": 1.35, "C7–C8": 1.51, "C7–N12": 1.34, "N12–C13": 1.47, "Al1–H17": 1.73}, "bader_charge_e": -1.51, "bader_charges_e": {"Al1": 0.41, "C2": 0.32, "N6": -1.35, "C7": 0.97, "C8": 0.01, "N12": -1.35, "C13": 0.32}, "work_function_eV": {"clean": 3.36, "with_it": 2.93}, "largest_move_of_a_slab_atom_Å": 0.19, "wavenumbers_cm-1": "36i 62 70 104 119 131 173 192 193 204 231 238 243 302 363 442 511 521 539 623 816 966 997 1027 1076 1086 1102 1109 1132 1137 1343 1363 1369 1379 1404 1413 1428 1434 1439 1444 1462 1493 2894 2896 2948 2949 2955 2971 2976 3025 3056", "structure_Å": "Al1 0.00 0.00 2.21; C2 3.74 0.58 2.95; H3 3.72 1.52 2.38; H4 3.19 0.77 3.89; H5 4.79 0.35 3.19; N6 3.10 -0.46 2.13; C7 2.65 -1.56 2.76; C8 3.00 -1.77 4.22; H9 3.96 -1.30 4.47; H10 3.08 -2.84 4.44; H11 2.23 -1.35 4.89; N12 1.92 -2.49 2.13; C13 1.31 -3.54 2.94; H14 2.03 -4.34 3.20; H15 0.50 -4.01 2.36; H16 0.85 -3.15 3.86; H17 0.77 1.50 1.85; Al(s) -0.93 -1.03 0.02; Al(s) 0.81 1.58 0.08; Al(s) 3.24 -0.20 0.18; Al(s) 1.64 -2.61 0.18"}}, "run_times": ["a search for a fragment's poses with the learned potential PET-MAD (101 atoms): 546 s on 16 vCPUs (Intel Xeon).", "a search for a step's saddles with the learned potential PET-MAD (101 atoms): 808 s on 16 vCPUs (AMD EPYC).", "rev-vdW-DF2 search for a saddle and its ends in our DFT code, with the learned potential PET-MAD choosing the steps, 2 runs (101 atoms): 286 to 740 s each on 16 vCPUs (AMD EPYC).", "rev-vdW-DF2 relaxation of a slab in our DFT code (84 atoms): 28 s on 16 vCPUs (AMD EPYC).", "rev-vdW-DF2 single point on a slab in our DFT code, with a search for lower electronic states, 3 runs (84 to 101 atoms): 16 to 236 s each on 16 vCPUs (AMD EPYC).", "r²SCAN+rVV10 single point on a slab in our DFT code, with a search for lower electronic states, 2 runs (84 to 101 atoms): 105 to 131 s each on 16 vCPUs (AMD EPYC).", "optB88-vdW single point on a slab in our DFT code, with a search for lower electronic states, 2 runs (84 to 101 atoms): 30 to 42 s each on 16 vCPUs (AMD EPYC).", "RPBE single point on a slab in our DFT code, with a search for lower electronic states, 2 runs (84 to 101 atoms): 25 to 30 s each on 16 vCPUs (AMD EPYC).", "searches for saddles and their ends with a learned potential, and not DFT (101 atoms): 32 s on one shared H100.", "rev-vdW-DF2 force constants of an adsorbate by finite differences in our DFT code, 3 runs (101 atoms): 464 to 1,053 s each on 16 vCPUs (AMD EPYC, Intel Xeon)."]}